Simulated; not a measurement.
{"material": "amorphous Sb₂₀Te₆₂Se₁₈", "family": "selector and phase-change alloys", "design": {"base": "Te", "second": "Se", "second_percent": 18, "third": "Sb", "third_percent": 20, "fourth": null, "fourth_percent": 0}, "nominal_atomic_percent": {"Sb": 20.0, "Se": 18.0, "Te": 62.0}, "method": "One cell of this glass, which learned potentials quenched from the melt and DFT then relaxed. One cell's values scatter about the glass's. The melts were cooled under a load, which was chosen to bring six trial glasses near their measured densities. So fast a quench leaves more disorder than a real glass has, and the composition may really crystallise or unmix. VASP then calculated the cells in r²SCAN+rVV10 at one k-point, without spin. A cell counts as relaxed if no force is over 0.15 eV/Å. A learned potential proposes how the ions follow a strain or a field, and directions in which it slides are pinned. That can leave one cell's modulus a fifth too high. The moduli are Voigt's averages, an upper bound. Neighbours are counted within 0.4 Å of the sum of their covalent radii but not across four-membered rings, and their means are over the atoms. The mean bond length averages each kind of bond's median. The formation energy is from the elements' crystals and molecules, whose runs had their own cutoff and k-meshes, with no correction. The electrons' responses are plain r²SCAN's. The spectrum is of independent electrons on a finer mesh, with the empty bands raised by HSE06's shift. Tauc's line is fitted where α is 100,000 to 400,000 per cm. The index is at 1550 nm, from that spectrum alone. The index leaves out the defects' absorption, below the Tauc gap or under 0.25 eV in r²SCAN. A nearly gapless cell's index can be a fifth from the others'.", "check_against_measurements": {"summary": "Against measurements on chalcogenide films and glasses, this method's mean error, and its root-mean-square error in a change, were: density 3% low and 4% (32 cases, and 1 with no value); Young's modulus 14% low and 20% (32 cases); index 7% high and 11% (18 cases); dielectric constant κ 4% high and 24% (8 cases, and 2 with no value); Tauc gap 22% low and 29% (27 cases). Over amorphous materials of all sorts, they were 1% high and 2% for 50 bond lengths, and 1% high and 13% for 53 coordination numbers. Between like materials the Tauc gap did no better than predicting no change. There were too few cases to judge dielectric constant κ. No formation energy or thermal conductivity was compared.", "properties": {"density": {"bar": "met", "least_change_taken_as_resolved": "10%"}, "Young's modulus": {"bar": "missed, with an error in a change of 20%, against a bar of 13% and 44% for predicting no change", "least_change_taken_as_resolved": "22%"}, "refractive index": {"bar": "missed, with an error in a change of 11%, against a bar of 3.5% and 22% for predicting no change", "least_change_taken_as_resolved": "13%"}, "mean bond length": {"bar": "missed, with an error in a change of 2.7% among films, against a bar of 2% and 22% for predicting no change", "least_change_taken_as_resolved": "4%"}, "mean coordination number": {"bar": "missed, with an error in a change of 13% (15% among films), against a bar of 10% and 69% for predicting no change", "least_change_taken_as_resolved": "17%"}}, "failed": {"Tauc gap, between like materials": "an error in a change of 29%, against a bar of 9% and 24% for predicting no change"}}, "atoms_in_the_cell": {"Sb": 20, "Se": 18, "Te": 62}, "density_g_per_cm3": 5.691, "youngs_modulus_gpa": 20.874, "mean_coordination": 2.66, "mean_bond_length_angstrom": 2.86, "formation_energy_ev_per_atom": 0.022, "bulk_modulus_gpa": 18.912, "shear_modulus_gpa": 7.931, "failures": [], "structure_from_the_learned_potential": {"cubic_cell_side_angstrom": 14.941, "positions_angstrom": {"Sb": [[2.412, 9.475, 0.951], [7.153, 10.762, 1.237], [6.062, 9.822, 5.171], [9.998, 9.932, 4.082], [1.222, 7.223, 11.156], [9.921, 5.722, 4.218], [7.295, 2.004, 4.028], [10.77, 10.398, 0.275], [14.172, 10.486, 3.356], [6.437, 8.348, 9.261], [4.768, 8.716, 13.041], [11.489, 2.714, 2.357], [13.687, 9.84, 13.032], [6.533, 5.816, 6.196], [12.935, 9.762, 7.103], [3.557, 10.455, 8.024], [13.55, 5.908, 13.825], [6.543, 14.263, 11.475], [3.012, 12.354, 12.844], [5.519, 1.334, 7.782]], "Se": [[12.795, 8.623, 4.512], [8.624, 4.187, 5.939], [7.138, 0.205, 6.046], [4.7, 8.349, 0.919], [1.202, 5.963, 13.564], [5.183, 14.053, 9.307], [13.611, 7.559, 11.39], [4.135, 8.741, 10.304], [2.007, 9.487, 13.195], [12.149, 10.814, 9.57], [10.48, 11.169, 6.474], [9.615, 4.619, 1.88], [2.065, 0.947, 11.108], [8.823, 12.12, 14.686], [11.066, 9.643, 12.758], [4.65, 8.092, 6.872], [8.198, 8.438, 5.772], [12.976, 12.432, 13.923]], "Te": [[1.716, 3.303, 12.303], [6.976, 2.629, 13.399], [10.099, 9.236, 9.422], [0.497, 4.764, 9.678], [3.709, 4.595, 1.138], [2.872, 4.118, 7.74], [14.325, 5.523, 7.141], [10.37, 13.349, 11.901], [14.863, 0.771, 5.065], [11.455, 7.435, 7.773], [3.76, 0.209, 13.048], [1.812, 9.164, 4.258], [14.099, 1.9, 14.789], [9.311, 0.299, 8.126], [12.319, 3.28, 8.653], [7.827, 1.839, 10.795], [3.126, 1.849, 2.583], [9.827, 0.773, 3.705], [0.146, 11.146, 10.094], [6.563, 5.463, 9.318], [0.225, 13.625, 14.054], [2.989, 5.781, 3.576], [3.63, 12.231, 0.851], [13.464, 0.325, 2.73], [6.145, 11.608, 7.35], [6.177, 0.29, 1.901], [3.752, 14.466, 4.126], [8.936, 8.495, 1.28], [11.126, 1.962, 6.378], [5.687, 11.518, 12.942], [1.262, 3.062, 4.312], [2.668, 11.587, 5.456], [4.905, 5.611, 13.229], [6.884, 6.684, 3.418], [2.444, 12.749, 9.771], [10.773, 3.332, 13.145], [1.96, 6.615, 6.541], [13.519, 3.235, 12.266], [7.867, 11.912, 3.762], [8.453, 12.46, 10.199], [3.094, 0.285, 6.675], [11.384, 0.867, 14.79], [0.717, 8.986, 8.413], [7.802, 5.83, 12.806], [0.807, 6.95, 2.272], [13.369, 14.194, 9.107], [11.608, 12.112, 2.7], [8.058, 0.397, 14.723], [7.65, 8.543, 12.125], [14.141, 4.334, 1.333], [12.35, 4.179, 4.743], [9.788, 4.597, 9.102], [11.202, 0.628, 10.307], [14.608, 12.232, 5.717], [13.404, 8.497, 0.641], [4.156, 4.722, 10.653], [11.807, 13.123, 5.43], [4.804, 3.634, 5.637], [0.081, 1.392, 8.736], [1.169, 13.341, 1.724], [6.488, 4.479, 1.712], [10.55, 5.758, 11.5]]}}, "structure_relaxed_by_dft": {"cubic_cell_side_angstrom": 15.087, "positions_angstrom": {"Sb": [[2.494, 9.512, 0.909], [7.399, 11.121, 1.313], [6.237, 9.888, 5.291], [10.171, 10.08, 4.238], [1.237, 7.183, 11.299], [9.963, 5.904, 4.333], [7.232, 1.914, 4.127], [11.022, 10.546, 0.223], [14.364, 10.472, 3.309], [6.605, 8.414, 9.408], [4.898, 8.924, 13.134], [11.512, 2.669, 2.341], [13.934, 9.83, 13.181], [6.6, 5.897, 6.299], [13.091, 9.844, 7.168], [3.665, 10.482, 8.116], [13.59, 5.963, 13.893], [6.689, 14.345, 11.52], [3.045, 12.534, 12.937], [5.505, 1.289, 7.982]], "Se": [[12.975, 8.711, 4.602], [8.738, 4.304, 6.022], [7.039, 0.108, 6.21], [4.875, 8.574, 0.865], [1.107, 6.004, 13.756], [5.187, 14.113, 9.426], [13.765, 7.608, 11.46], [4.259, 8.862, 10.382], [2.246, 9.522, 13.269], [12.21, 10.856, 9.661], [10.727, 11.344, 6.629], [9.694, 4.804, 1.916], [2.252, 1.073, 11.214], [9.099, 12.35, 14.85], [11.337, 9.77, 12.846], [4.702, 8.229, 6.887], [8.358, 8.53, 5.94], [13.197, 12.493, 13.743]], "Te": [[1.738, 3.37, 12.447], [7.195, 2.742, 13.381], [10.104, 9.507, 9.062], [0.504, 4.722, 9.785], [3.861, 4.038, 1.41], [2.908, 4.178, 7.992], [14.472, 5.501, 7.22], [10.501, 13.429, 11.887], [14.616, 0.97, 5.233], [11.636, 7.433, 7.861], [3.822, 0.259, 13.076], [1.899, 9.048, 4.121], [14.187, 1.911, 14.929], [9.297, 0.321, 8.156], [12.274, 3.429, 8.675], [7.998, 1.811, 10.742], [2.823, 1.665, 2.693], [9.83, 0.775, 3.813], [0.132, 11.2, 10.232], [6.588, 5.554, 9.534], [0.167, 13.875, 14.132], [3.088, 5.549, 3.713], [3.49, 12.316, 1.023], [13.55, 0.458, 2.668], [6.235, 11.7, 7.46], [6.201, 0.246, 1.874], [3.645, 14.407, 4.508], [9.041, 8.772, 1.304], [11.112, 2.091, 6.39], [5.762, 11.769, 12.992], [1.165, 3.135, 4.439], [2.688, 11.718, 5.504], [4.828, 5.944, 13.635], [6.906, 6.672, 3.465], [2.474, 12.762, 9.936], [10.849, 3.289, 13.132], [2.017, 6.537, 6.594], [13.604, 3.282, 12.316], [8.1, 12.115, 3.932], [8.555, 12.479, 10.243], [2.968, 0.591, 6.816], [11.54, 0.834, 14.846], [0.793, 9.047, 8.572], [7.807, 5.995, 12.999], [1.017, 6.894, 2.366], [13.428, 14.35, 8.858], [11.836, 12.17, 2.766], [8.047, 0.495, 14.886], [7.839, 8.64, 12.096], [13.976, 4.359, 1.313], [12.372, 4.225, 4.69], [9.752, 4.954, 9.094], [11.272, 0.542, 10.259], [14.845, 12.302, 5.686], [13.537, 8.423, 0.732], [4.153, 4.9, 11.109], [12.062, 13.309, 5.385], [4.937, 3.661, 5.861], [14.862, 1.568, 8.471], [0.996, 13.392, 1.652], [6.951, 4.378, 1.83], [10.487, 5.782, 11.667]]}}, "run_times": ["melt and quench on a learned NEP in LAMMPS, and an anneal on PET-MAD-S 1.6, 6 runs (100 atoms): 1,117 to 1,477 s each on 4 vCPUs (AMD EPYC).", "r²SCAN+rVV10 relaxation in VASP, 6 runs (100 atoms): 1,611 to 2,866 s each on 16 vCPUs (AMD EPYC).", "r²SCAN response to a field in VASP (100 atoms): 5,538 s on 16 vCPUs (AMD EPYC).", "r²SCAN+rVV10 force constants in VASP (100 atoms): 937 s on 16 vCPUs (AMD EPYC).", "r²SCAN+rVV10 elastic constants in VASP, 6 runs (100 atoms): 1,551 to 2,464 s each on 16 vCPUs (AMD EPYC).", "HSE06 levels in VASP, 4 runs (100 atoms): 196 to 370 s each on 16 vCPUs (AMD EPYC, Intel Xeon).", "r²SCAN optical spectrum in VASP, 4 runs (100 atoms): 867 to 1,144 s each on 16 vCPUs (AMD EPYC).", "r²SCAN response to a field in VASP, with no result, 3 runs: 66 to 153 s each on 16 vCPUs (AMD EPYC, Intel Xeon)."]}